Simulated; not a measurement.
{"formula": "Mg2Ni2RuZn5", "space_group": "P4/mbm", "property": "Mössbauer parameters", "of": {"nucleus": "99Ru"}, "method": {"name": "r²SCAN", "program": "dft", "known_error": "In our tests its isomer shifts missed 11 measured ones by 0.06 mm/s on average, of a range of 1.9."}, "notes": ["The parameters are for atoms at rest. Velocities are for the γ ray of 89.4 keV. The coupling is eQVzz, for the excited level's tabulated quadrupole moment Q of +231 mb (Stone, IAEA, INDC(NDS)-0833, 2021).", "The hyperfine field rests on the calculated magnetic order, leaves out its orbital and dipolar parts, which can be as large, and isn't given as a value. In our tests on two oxides, with parallel spins, it was 0.9 and 2.9 times the measured one.", "The isomer shift is against Ru metal, from the density at the nucleus by a straight line that is fitted to the measured shifts of 11 sites. Four of those are complex ions, which we calculated in salts of our own choice. We haven't compared this nucleus's calculated couplings with measured ones.", "The gradients are those of the magnetic state, whose order, uneven filling of the orbitals or slight distortion can give a site a gradient or an asymmetry that the structure's symmetry forbids.", "The remaining notes are on the crystal's structure and ground state.", "r²SCAN can give a metal moments that are too large, or that the real one lacks, and can choose the wrong order."], "caution": "The crystal's structure or ground state is in some doubt; see the notes after the results.", "structure": {"cell": {"a": 8.587, "c": 3.821}, "sites": [["Mg", "4g", 0.1766, 0.6766, 0], ["Ni", "4g", 0.3818, 0.8818, 0], ["Ru", "2a", 0, 0, 0], ["Zn", "2c", 0, 0.5, 0.5], ["Zn", "8j", 0.0691, 0.2034, 0.5]], "relaxed_in": "r²SCAN", "starting_structure": "a calculated one from the Alexandria database"}, "values": {"sites": {"Ru": {"isomer_shift_mm_per_s": -0.65, "quadrupole_coupling_mm_per_s": 0.31, "Vzz_1e21_V_per_m2": 3.96, "asymmetry": 0, "Vzz_axis": "along c", "contact_hyperfine_field_T": null}}}, "ground_state": {"method": "r²SCAN", "program": "dft", "energy_above_hull_meV_per_atom": 52, "magnetic_order": "ferromagnetic"}, "notes_on_the_results": {"notes": ["At Ru the calculation gives a contact hyperfine field of +3.3 T, counted as positive along the crystal's net spin moment.", "By Löwdin's projections, Ru's d orbitals hold 7.93 electrons, and dxy + dx²−y² − (dxz + dyz)/2 − dz² is +0.13, with z along the axis of Vzz. These counts move charge from anions to cations, so they compare only between sites with like neighbours, and to about 0.03 electron. A positive imbalance makes Vzz more positive, but uneven p orbitals, which aren't counted, often outweigh it.", "The remaining notes are on the crystal's structure and ground state.", "The ground state leaves out spin–orbit coupling, which is strong on Ru, and can change or remove the moments, and with them the order and any gap."]}, "run_times": {"this_property": ["r²SCAN single point with electric field gradients, 2 runs (20 atoms, spin-polarised): 58 s (288 k-points) and 2.0 min (704 k-points) on 16 vCPUs (Intel Xeon).", "r²SCAN single point (20 atoms, 288 k-points, spin-polarised): 1.8 min on 16 vCPUs (Intel Xeon).", "Together these used 75 vCPU-minutes."]}}